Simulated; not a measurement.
{"property": "XPS core-level shifts at a defect", "host": "hexagonal La₂O₃", "formula": "La2O3", "space_group": "P-3m1", "defect": "F on a site of O next to N on a site of O", "symbol": "F_O–N_O(0)", "charge": 0, "series": ["Core-level shifts of F in hexagonal La₂O₃", "Core-level shifts of N in hexagonal La₂O₃", "Core-level shifts of the host's atoms around a guest on a site of O next to N on a site of O in hexagonal La₂O₃"], "method": "Every value is calculated by DFT, and not measured, in the plane-wave PAW program VASP 6.6.1. The cell has 120 sites, on a lattice from r²SCAN in our DFT code, with one mean-value k-point, a cutoff of 410 eV and the PAW files F, La, N and O. The start is the lowest state of this charge in an earlier search of many sites, shapes and spins, in r²SCAN and HSE06. Its relaxation is in the meta-GGA r²SCAN, as a closed shell. That state's bonds, charges and core levels are used to choose at most three atoms, within 5.5 Å of the defect. On that structure, r²SCAN, the screened hybrid HSE06 and the GGA PBEsol give each one's binding energy as the difference of two total energies (ΔSCF), without and with a whole core hole. Its electron leaves the cell, the valence electrons relax, and the atoms and the other core electrons are held. The hole has no spin, and there is no spin–orbit coupling. Such an energy holds a constant of the PAW file, so only its shift is given, from a reference in the same supercell. Our own code aligns each cell with the perfect one by its far atoms' core levels, and takes out the potential of a charged defect's images, as Kumagai and Oba's point charges (Phys. Rev. B 89, 195205) in the crystal's calculated static permittivity. Bader charges are from critic2, with the smooth valence density summed in the whole density's basins, so they can differ from all-electron ones. The warm-ups start from neutral atoms' density, which in a charged cell draws a harmless warning from VASP's mixer (BRMIX).", "definitions": "A positive shift is to a higher binding energy. It's that between two peaks of one sample, with one Fermi level, in the limit of few defects. A defect that moves the Fermi level also moves all the peaks together, which isn't counted. A charged defect's own potential is counted, with no screening by free carriers or by a nearby defect of the other sign. The initial-state part is from the Kohn–Sham core level in the ground state, and the screening part is the rest, which is negative where the electrons screen the hole better than at the reference. The final state is the one that an SCF with a closed shell reached, and there are no satellites, widths or intensities. Few atoms lie beside a dilute defect, so a shift doesn't show that its peak could be seen. A small v is a vacancy.", "lab_check": "This method missed its lab check, whose mark was a mean miss of 25%. On 36 shifts of a host's atom with one or two known bonds changed, r²SCAN's mean miss was 0.63 eV, or 56% of the measured shifts' mean size (59% in HSE06 and 52% in PBEsol). Of the 34 that were measured at 0.3 eV or more, it gave 33 the right sign and 1 almost no shift, but it gave the smaller shift of Si–H in silicon the wrong sign. All are lines of O, C, Si, Ge or As, so no metal's line was checked, and none was measured at a lone defect in a bulk crystal. They are of the same bond at a surface, at an interface or in a film, where its strain, screening and charge differ. Our shift was too large in 13 of the 14 where our defect was charged (mostly O–H), and too small in 15 of the 22 where it was neutral. On 6 shifts between two forms of a guest, mostly in heavily doped or implanted samples, r²SCAN's mean miss was 2.55 eV (89%), with every sign right. Most of that miss is from two shifts in SiO₂ between forms of opposite charge, which it made about 2.5 times too large.", "known_error": "In our tests in r²SCAN, a cell about twice as large moved 35 shifts at 16 charged defects by a mean 0.02 eV (1.5% of their mean size) and at most 0.08, and 12 shifts at 6 neutral ones by a mean 0.04 eV (6%) and at most 0.15, at a deep defect in silicon. A cutoff of 600 eV with harder PAW files for the light elements moved 20 shifts by a mean 0.01 eV (0.7%). Like atoms' core levels in the perfect cells differ by up to 0.04 eV, and mostly by under 0.01, so a shift of under 0.1 eV means little. Searching 61 defects again, with three times the random moves, found a lower state at 7 of their 183 stable charges (4%).", "notes": ["A list of an atom's neighbours stops at twelve or fourteen, and may skip mere contacts, so more atoms can lie within its range of lengths."], "lines": [{"line": "F 1s", "atom": "F1", "which": "the defect's own F", "neighbours_in_r²SCAN": "6 La at 2.75 to 2.87 Å, 5 O at 3.03 to 3.08 Å and 1 N at 3.18 Å", "Bader_charge_in_r²SCAN_e": -0.86, "against": "the line of F_O(+1) in the same crystal", "shift_eV": {"r²SCAN": -0.17, "HSE06": -0.19, "PBEsol": -0.16}, "agreement_between_methods": "The three methods agree on the sign. They span 0.03 eV, or 17% of their mean size.", "parts_in_r²SCAN_eV": {"initial_state": -0.15, "screening": -0.02}, "alignment_and_images_included_in_r²SCAN_eV": -0.11, "reference_sites_in_r²SCAN": [{"neighbours": "6 La at 2.81 to 2.82 Å and 6 O at 3.08 Å", "Bader_charge_e": -0.86}]}, {"line": "N 1s", "atom": "N2", "which": "the defect's own N", "neighbours_in_r²SCAN": "4 La at 2.33 to 2.41 Å and 3 O at 2.97 to 2.99 Å", "Bader_charge_in_r²SCAN_e": -1.71, "against": "the line of N_O(-1) in the same crystal", "shift_eV": {"r²SCAN": 0.14, "HSE06": 0.15, "PBEsol": 0.14}, "agreement_between_methods": "The three methods agree on the sign. They span 0.01 eV, or 7% of their mean size.", "parts_in_r²SCAN_eV": {"initial_state": 0.15, "screening": -0.01}, "alignment_and_images_included_in_r²SCAN_eV": 0.11, "reference_sites_in_r²SCAN": [{"neighbours": "4 La at 2.33 to 2.39 Å and 3 O at 2.96 to 2.97 Å", "Bader_charge_e": -1.7}]}, {"line": "O 1s", "atom": "O17", "which": "of the O at and around the defect, the one with the largest initial-state shift, which is on or near a site of its own, 4.9 Å from the nearest part of the defect", "neighbours_in_r²SCAN": "4 La at 2.31 to 2.46 Å", "Bader_charge_in_r²SCAN_e": -1.36, "against": "the line of O on the same kind of site in the perfect crystal", "shift_eV": {"r²SCAN": 0.12, "HSE06": 0.12, "PBEsol": 0.11}, "shift_from_the_mean_line_of_all_its_sites_eV": {"r²SCAN": 0.25, "HSE06": 0.25, "PBEsol": 0.24}, "agreement_between_methods": "The three methods agree on the sign. They span 0.01 eV, or 9% of their mean size.", "parts_in_r²SCAN_eV": {"initial_state": 0.09, "screening": 0.03}, "alignment_and_images_included_in_r²SCAN_eV": 0.02, "reference_sites_in_r²SCAN": [{"share": 0.33, "neighbours": "6 La at 2.73 Å", "Bader_charge_e": -1.44, "shift_from_the_mean_eV": -0.26}, {"is_this_atom's": true, "share": 0.67, "neighbours": "4 La at 2.37 to 2.45 Å", "Bader_charge_e": -1.36, "shift_from_the_mean_eV": 0.13}]}], "structure_in_r²SCAN": {"shape": "One F lies on a 6-fold site of O, with 6 La at 2.75 to 2.87 Å, 5 O at 3.03 to 3.08 Å and 1 N at 3.18 Å. One N lies on a 4-fold site of O, with 4 La at 2.33 to 2.41 Å and 3 O at 2.97 to 2.99 Å. Those two atoms are 3.18 Å apart. The site of O that holds F is of kind 1 of 2, which has 6 La at 2.73 Å in the perfect crystal. The site of O that holds N is of kind 2 of 2, which has 4 La at 2.37 to 2.45 Å in the perfect crystal.", "largest_force_eV_per_Å": 0.03, "triplet_above_the_closed_shell_at_this_structure_and_k_point_eV": 3.6, "nearest_and_most_shifted_atoms": {"columns": "atom, x, y and z (Å from the defect's middle), Bader charge (e), and initial-state shift (eV; F 1s, La 3d, N 1s and O 1s) from its own site in the perfect crystal, or for one of the defect's own atoms from its reference", "rows": ["F1 0.000 -1.168 1.076 -0.86 -0.15", "N2 0.001 1.169 -1.076 -1.71 +0.15", "La3 2.003 0.112 -0.516 +2.01 -0.23", "La4 -2.003 0.111 -0.516 +2.01 -0.23", "La5 0.000 3.440 -0.488 +2.02 -0.25", "La6 0.000 1.195 -3.488 +2.02 -0.16", "La7 0.000 -3.420 -0.498 +2.09 +0.03", "La8 -2.028 -2.253 2.588 +2.09 +0.07", "La9 2.028 -2.254 2.588 +2.09 +0.07", "La10 0.000 1.301 2.547 +2.08 +0.13", "O11 2.022 0.063 -2.944 -1.36 +0.01", "O12 -2.021 0.062 -2.944 -1.36 +0.01", "O13 0.000 3.502 -2.952 -1.36 -0.03", "O14 0.000 -3.317 3.209 -1.37 +0.03", "O15 -1.916 0.045 3.146 -1.37 +0.06", "O16 1.917 0.045 3.145 -1.37 +0.06", "O17 0.000 3.510 3.213 -1.36 +0.09", "O18 -3.942 -3.369 3.246 -1.36 +0.08", "La19 0.000 -3.337 5.674 +2.09 +0.11"]}, "references": {"F_O(+1)": "One F lies on a 6-fold site of O, with 6 La at 2.81 to 2.82 Å and 6 O at 3.08 Å. The site of O that holds F is of kind 1 of 2, which has 6 La at 2.73 Å in the perfect crystal.", "N_O(-1)": "One N lies on a 4-fold site of O, with 4 La at 2.33 to 2.39 Å and 3 O at 2.96 to 2.97 Å. The site of O that holds N is of kind 2 of 2, which has 4 La at 2.37 to 2.45 Å in the perfect crystal."}, "primitive_cell_Å": ["3.9352 0.0000 0.0000", "-1.9676 3.4080 0.0000", "0.0000 0.0000 6.1270"], "supercell_matrix": [[2, 4, 0], [2, -2, 0], [-1, -2, -2]], "nearest_image_Å": 13.6}, "run_times": ["r²SCAN relaxation in VASP, with core levels and a triplet's single point, 3 runs (120 atoms): 2,659 to 3,384 s each on 16 vCPUs (AMD EPYC, Intel Xeon).", "r²SCAN relaxation of the perfect cell in VASP, with core levels (120 atoms): 1,021 s on 16 vCPUs (AMD EPYC).", "r²SCAN single points without a core hole and with each, in VASP, from a semilocal warm-up, 4 runs (120 atoms): 2,306 to 3,492 s each on 16 vCPUs (AMD EPYC).", "HSE06 single point without a core hole, in VASP, from a semilocal warm-up, 4 runs (120 atoms): 1,098 to 1,710 s each on 16 vCPUs (AMD EPYC, Intel Xeon).", "HSE06 single point with a core hole, in VASP, from a semilocal warm-up, 7 runs (120 atoms): 1,027 to 2,114 s each on 16 vCPUs (AMD EPYC, Intel Xeon).", "PBEsol single points without a core hole and with each, in VASP, from a semilocal warm-up, 4 runs (120 atoms): 423 to 1,007 s each on 16 vCPUs (AMD EPYC).", "PBEsol single point without a core hole, in VASP, from a semilocal warm-up (120 atoms): 292 s on 16 vCPUs (AMD EPYC).", "r²SCAN single point in VASP, and its Bader charges in critic2, 4 runs (120 atoms): 481 to 1,500 s each on 16 vCPUs (AMD EPYC, Intel Xeon)."]}